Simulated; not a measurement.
{"guest": "Ag", "face": "ScSi(010)", "about": "Ag in place of Si, from the face inwards. That bears on whether it gathers at the face of a growing film of ScSi, or is buried in it. The face was cut from the crystal with a = 3.98, b = 9.87, c = 3.66 Å, with Sc outermost.", "method": "Plane-wave PAW DFT in VASP 6.6.1, with its usual datasets at 450 eV. rev-vdW-DF2 made the structures, from the proposals of the learned potential PET-MAD. RPBE, BEEF-vdW and r²SCAN+rVV10 are single points on those, with all lengths scaled to each one's own lattice. The face is an ideal one, in a small cell with no other defect, and energies are electronic unless they say otherwise. The slab is Sc24Si24, 12.5 Å thick with its lowest 16 atoms held, in a cell of 0.58 nm² by 26.1 Å. Its k-mesh is 3×3 for structures and 4×4 shifted for energies, which are extrapolated from a Gaussian smearing of 0.2 eV, and have a dipole correction. The slab's runs have no spin, and each state was tested for a magnet from one start in rev-vdW-DF2. Against rev-vdW-DF2's, lengths are +1.2% in RPBE, +0.1% in BEEF-vdW, +0.2% in r²SCAN+rVV10. The guest is counted from solid Ag, and the atom that it replaces from solid Si, which needn't be in equilibrium with this compound.", "search": "One Si atom was replaced in each of 3 of its planes. At each site, PET-MAD relaxed 32 starts up to 1.5 Å off the site, and DFT the lowest one or two that stayed within 2.4 Å of it and left the other atoms on theirs. Any structure in which whole planes of the film had slid was set aside, even if lower, since these values are for the unfaulted film. The guest may be lower between the atoms, on top of the face, or where a neighbour has filled the site, none of which is sought here, and nor is any barrier.", "known_errors": ["Our check against measurements, mostly quoted ones, had only lone atoms in pure metals, with no halogen and only two on a lattice site. It added the interstitials' zero-point energies. For the deepest H's energy against the enthalpy of solution in the bulk, in 14 cases (H), rev-vdW-DF2 was off by a mean 0.11 eV (24% of their mean size), and by 21% in the changes between them, which met our mark. The first figure is 42% in RPBE, 52% in BEEF-vdW and 23% in r²SCAN+rVV10. For the face's state against the deepest, beside the enthalpy of segregation, in 15 cases (C, S, Si and H), rev-vdW-DF2 was off by a mean 0.29 eV (23% of their mean size), and by 56% in the changes between them, which missed our mark. The first figure is 25% in RPBE, 25% in BEEF-vdW and 30% in r²SCAN+rVV10. Those on a lattice site were off by 0.70 eV (50%) and 0.75 eV (79%), against measurements that we had marked beforehand as weak.", "In random samples, the differences between a case's states and tops moved by a mean 0.01 eV (1% of their mean size) and at most 0.10 eV, in 174 cases, with two more k-points each way in rev-vdW-DF2. Lone atoms' formation energies then moved by a mean 0.01 eV (1% of their mean size) and at most 0.14 eV, in 171 cases. The Bader charges' grid wasn't tested.", "Our DFT code, a second code with its own datasets, differed on the energies between states and tops by a mean 0.02 eV (1% of their mean size) and at most 0.14 eV, in 122 cases, and in r²SCAN+rVV10 by a mean 0.02 eV (1% of their mean size) and at most 0.15 eV, in 122 cases. It didn't repeat the formation energies.", "On lattice sites, a larger slab moved those differences in rev-vdW-DF2 by a mean 0.11 eV (13% of their mean size) and at most 0.53 eV, in 18 cases, and the formation energies by a mean 0.09 eV (5% of their mean size) and at most 0.59 eV, in 20 cases.", "Between the atoms, a larger slab moved those differences in rev-vdW-DF2 by a mean 0.08 eV (4% of their mean size) and at most 0.37 eV, in 9 cases, and the formation energies by a mean 0.05 eV (4% of their mean size) and at most 0.20 eV, in 9 cases.", "With three times the starts, on the same potential, 1 of 119 states and 1 of 15 tops were new or over 0.05 eV lower."], "sites": [{"site_under_the_outermost_atoms_Å": 0.4, "the_guest_lies": "in the site", "formation_energy_eV": {"rev-vdW-DF2": 1.4, "RPBE": 1.33, "BEEF-vdW": 1.53, "r²SCAN+rVV10": 1.45, "range": "0.20 eV, 14% of their mean size", "signs": "agree"}, "energy_over_that_at_5.4_Å_eV": {"rev-vdW-DF2": -0.39, "RPBE": -0.38, "BEEF-vdW": -0.45, "r²SCAN+rVV10": -0.38, "range": "0.07 eV, 18% of their mean size", "signs": "agree"}, "in_rev-vdW-DF2": {"move_off_the_site_Å": 0.2, "height_over_the_clean_face's_outermost_atoms_Å": -0.19, "nearest_neighbours_Å": {"Si": [2.59, 2.59], "Sc": [2.76, 2.76, 2.76, 2.76, 3.14, 3.14]}, "bader_charge_e": -1.37, "largest_move_of_a_film_atom_Å": 0.07, "it_and_its_neighbours_Å": "Ag 0.00 0.00 -0.19; Si 0.00 1.82 -2.03; Si 0.00 -1.83 -2.03; Sc 2.03 1.86 0.05; Sc -2.03 1.86 0.05; Sc 2.03 -1.86 0.05; Sc -2.03 -1.86 0.05; Sc 1.98 0.00 -2.63; Sc -1.98 0.00 -2.63"}}, {"site_under_the_outermost_atoms_Å": 2.1, "the_guest_lies": "in the site", "formation_energy_eV": {"rev-vdW-DF2": 1.58, "RPBE": 1.53, "BEEF-vdW": 1.78, "r²SCAN+rVV10": 1.64, "range": "0.25 eV, 15% of their mean size", "signs": "agree"}, "energy_over_that_at_5.4_Å_eV": {"rev-vdW-DF2": -0.2, "RPBE": -0.17, "BEEF-vdW": -0.2, "r²SCAN+rVV10": -0.2, "range": "0.03 eV, 16% of their mean size", "signs": "agree"}, "in_rev-vdW-DF2": {"move_off_the_site_Å": 0.05, "height_over_the_clean_face's_outermost_atoms_Å": -2.03, "nearest_neighbours_Å": {"Si": [2.56, 2.56], "Sc": [2.8, 2.82, 2.82, 2.82, 2.82, 2.88, 2.88]}, "bader_charge_e": -1.44, "largest_move_of_a_film_atom_Å": 0.13, "it_and_its_neighbours_Å": "Ag 0.00 0.00 -2.03; Si 0.00 1.87 -0.28; Si 0.00 -1.87 -0.28; Sc 0.00 0.00 -4.82; Sc -2.02 -1.87 -2.63; Sc 2.02 -1.87 -2.63; Sc 2.02 1.87 -2.63; Sc -2.02 1.87 -2.63; Sc 2.00 0.00 0.04; Sc -2.00 0.00 0.04"}}, {"site_under_the_outermost_atoms_Å": 5.4, "the_guest_lies": "in the site", "formation_energy_eV": {"rev-vdW-DF2": 1.78, "RPBE": 1.71, "BEEF-vdW": 1.97, "r²SCAN+rVV10": 1.84, "range": "0.26 eV, 14% of their mean size", "signs": "agree"}, "in_rev-vdW-DF2": {"move_off_the_site_Å": 0.07, "height_over_the_clean_face's_outermost_atoms_Å": -5.31, "nearest_neighbours_Å": {"Si": [2.51, 2.51], "Sc": [2.78, 2.81, 2.81, 2.81, 2.81, 3.01, 3.01]}, "bader_charge_e": -1.43, "largest_move_of_a_film_atom_Å": 0.1, "it_and_its_neighbours_Å": "Ag 0.00 0.00 -5.31; Si 0.00 1.85 -7.01; Si 0.00 -1.85 -7.01; Sc 0.00 0.00 -2.53; Sc 2.02 1.87 -4.77; Sc 2.02 -1.88 -4.77; Sc -2.02 1.87 -4.77; Sc -2.02 -1.88 -4.77; Sc 2.00 0.00 -7.57; Sc -2.00 0.00 -7.57"}}], "run_times": ["rev-vdW-DF2 single points on a crystal at several volumes in VASP, 3 runs (1 to 4 atoms): 347 to 665 s each on 16 vCPUs (AMD EPYC).", "RPBE single points on a crystal at several volumes in VASP, 3 runs (1 to 4 atoms): 23 to 237 s each on 16 vCPUs (AMD EPYC).", "BEEF-vdW single points on a crystal at several volumes in VASP, 3 runs (1 to 4 atoms): 395 to 801 s each on 16 vCPUs (AMD EPYC, Intel Xeon).", "r²SCAN+rVV10 single points on a crystal at several volumes in VASP, 3 runs (1 to 4 atoms): 118 to 716 s each on 16 vCPUs (AMD EPYC, Intel Xeon).", "a search with the learned potential PET-MAD, 4 runs (48 atoms): 39 to 53 s each on 16 vCPUs (AMD EPYC).", "rev-vdW-DF2 relaxation of a slab in VASP, with the learned potential PET-MAD choosing the steps, 5 runs (48 atoms): 479 to 656 s each on 16 vCPUs (AMD EPYC, Intel Xeon).", "rev-vdW-DF2 single point on a slab in VASP, with Bader's charges by critic2, 4 runs (48 atoms): 396 to 735 s each on 16 vCPUs (AMD EPYC, Intel Xeon).", "RPBE, BEEF-vdW and r²SCAN+rVV10 single points on a slab in VASP, 4 runs (48 atoms): 854 to 1,362 s each on 16 vCPUs (AMD EPYC).", "rev-vdW-DF2 test for spin in VASP, 4 runs (48 atoms): 1,075 to 6,950 s each on 16 vCPUs (AMD EPYC, Intel Xeon)."]}